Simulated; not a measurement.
{"formula": "Ba2ZnS3", "space_group": "Pnma", "property": "electronic permittivity and Born charges", "method": {"name": "HSE06 perturbation theory, with the ions held, on the structure from r²SCAN+rVV10", "program": "dft", "known_error": "In our tests of HSE06 on 19 crystals without moments, the electronic permittivity was typically 2% from the measured one, and at worst 35% too low."}, "notes": ["Those differ slightly, which adds to the error of any difference between the runs, and can by itself fail a check.", "The indices and the reflectance, at normal incidence, hold well below the gap and above the vibrations, and the polarisability is by Clausius and Mossotti's relation. A single permittivity is a mean over directions, and the single index and the reflectance follow from the mean electronic permittivity. The principal indices are listed lowest first, and the birefringence is their spread.", "Tensors have x along a and y in the plane of a and b, and a Born tensor is that of the atom at its site's listed position, with a row for each direction of the field. An element's sites are numbered in the structure's order.", "The structure's stability wasn't tested in HSE06.", "The remaining notes are on the crystal's structure and ground state.", "The gap in r²SCAN+rVV10 is typically 20 to 30% too narrow, by our tests."], "caution": "Some of these results are doubtful; see the notes after them.", "values": {"electronic_permittivity": 4.82, "refractive_index": 2.2, "principal_refractive_indices": [2.185, 2.19, 2.215], "birefringence": 0.03, "reflectance_below_the_gap": 0.14, "electronic_polarisability_Å3_per_formula_unit": 21.2, "electronic_permittivity_tensor": [[4.8, 0, 0], [0, 4.9, 0], [0, 0, 4.77]], "born_charges_e": [{"site": "Ba1", "mean": 2.59, "tensor": [[2.94, 0, 0.32], [0, 2.22, 0], [0.23, 0, 2.62]]}, {"site": "Ba2", "mean": 2.71, "tensor": [[2.44, 0, -0.19], [0, 2.76, 0], [-0.16, 0, 2.92]]}, {"site": "Zn", "mean": 1.87, "tensor": [[1.81, 0, 0], [0, 2.34, 0], [-0.04, 0, 1.46]]}, {"site": "S1", "mean": -2.36, "tensor": [[-2.5, 0, 0.13], [0, -2.11, 0], [0.11, 0, -2.48]]}, {"site": "S2", "mean": -2.43, "tensor": [[-2.0, 0, 0.06], [0, -3.09, 0], [0.01, 0, -2.19]]}, {"site": "S3", "mean": -2.38, "tensor": [[-2.69, 0, -0.02], [0, -2.13, 0], [0.03, 0, -2.33]]}]}, "structure": {"cell": {"a": 12.024, "b": 4.188, "c": 12.596}, "sites": [["Ba", "4c", 0.0114, 0.25, 0.1741], ["Ba", "4c", 0.1732, 0.25, 0.5184], ["Zn", "4c", 0.2551, 0.25, 0.804], ["S", "4c", 0.1354, 0.25, 0.9474], ["S", "4c", 0.2759, 0.25, 0.2091], ["S", "4c", 0.44, 0.25, 0.8602]], "relaxed_in": "r²SCAN+rVV10", "starting_structure": "a measured one from the Crystallography Open Database"}, "ground_state": {"method": "r²SCAN+rVV10", "program": "dft", "energy_above_hull_meV_per_atom": 0, "magnetic_order": "none"}, "notes_on_the_results": {"notes": ["The field's k-mesh was a little too coarse. So HSE06's response is corrected by two thirds of the change that r²SCAN shows from that mesh to a converged one, since HSE06's electronic permittivity changed by about that share in our tests. Uncorrected, the mean electronic permittivity is 4.71."]}, "run_times": {"this_property": ["HSE06 single point (24 atoms, 6 k-points): 34 s on 16 vCPUs (AMD EPYC).", "HSE06 DFPT permittivity and Born charges with their ground state (24 atoms, 6 k-points): 15 min on 32 vCPUs (AMD EPYC).", "r²SCAN DFPT permittivity and Born charges with their ground state (24 atoms, 6 k-points): 1.7 min on 16 vCPUs (AMD EPYC).", "r²SCAN DFPT permittivity and Born charges with their ground state (24 atoms, 32 k-points, further k-points of its own for the field's response): 51 s on 16 vCPUs (AMD EPYC).", "Together these used 8.9 vCPU-hours."]}}